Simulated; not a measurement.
{"film": "amorphous InGaZnO₄ (cooled at 270 K/ps)", "defect": "one added H", "method": "Plane-wave PAW DFT in VASP 6.6.1, with the potentials In_d, Ga_d_GW, Zn, O and H, at 450 eV, in a periodic amorphous cell of about 72 metal atoms, made self-consistent at the one k-point (¼, ¼, ¼). Each run begins with a rough one in PBEsol, which in a charged cell gives a BRMIX warning, as it starts from neutral atoms. Every run is a single point at a structure that r²SCAN relaxed in our DFT code, in a cell that a learned potential had quenched. A defect's structure is a minimum from a search about one site. It needn't be the lowest there, nor its charge the stable one. The cell has one defect for about 100 O, and a uniform background cancels any charge. Its O are matched to the perfect film's by the least movement, which also names any vacant site, and a distance from the defect is from the nearest of that site and its H. r²SCAN and LAK are meta-GGAs, and HSE06 is a screened hybrid. A shift is a core electron's binding energy, as XPS sees it, less its element's mean in the perfect cell. An initial-state shift has no hole, and is that of the depth of r²SCAN's 1s level, for the metals too. A shift with the hole comes from the cost in total energy of taking an electron from one atom's O 1s, In 3d, Ga 2p or Zn 2p shell and out of the cell, while the valence electrons relax, without spin, and the atoms and the other core electrons are held. That cost less the 1s level's depth is set against its mean over eight O, or two atoms of that metal, drawn at random from the perfect cell, and the difference is added to the initial-state shift. A defect's cell is aligned with the perfect one on the levels of the half of the atoms that lie furthest from the defect. The atoms described are any hydroxyl's O, the nearest metal to any H on metal and, where electrons are trapped, the nearby metal or pair of metals whose spheres gain most s electrons in r²SCAN. Beside an H, those must also match the metals that hold the electrons in our DFT code. If that leaves no O or no metal, the most changed one is added, which is that within 4 Å whose 1s level the defect moves most, up or down. In, Ga and Zn count as bonded to O within 2.65, 2.35 and 2.5 Å, and to H within 2.45, 2.2 and 2.25, and H to O within 1.3.", "film's_making": "The film is modelled by 8 cubic, periodic and stoichiometric cells of 168 atoms, with no surface and no hydrogen of their own. A learned potential cooled each from a melt, at 270 K/ps from 1,900 to 700 K, at no pressure. r²SCAN relaxed the cells to zero pressure, though a cube keeps a shear stress of about 1 GPa, and aged them: it put a vacancy (neutral, and +2) or a proton at each O, or a hydride beside each metal atom, relaxed, undid that and relaxed again, and kept any form that was over 0.04 eV lower with no O–O or metal–metal bond. A wider search can still find lower ones. A sputtered or ALD film isn't made so, and its structure may differ.", "known_errors": "An initial-state shift can have the wrong sign beside a defect: in our first 450 or so defects, r²SCAN's hole added 0.4 to 1.0 eV at a hydroxyl, and took 0.3 to 1.0 eV from a metal with trapped electrons, 0.2 ± 0.1 from a hydride's metal and 0.1 ± 0.2 from an O beside a vacancy. Beside a charged defect that was alone, with no free carriers, the shifts would be roughly 0.2 eV higher for each positive charge and lower for each negative one, which can be 100% of them, and that isn't added. The few drawn atoms leave the zero of the shifts with a hole unsure by about 0.04 eV, or 8% of a shift of 0.5 eV. In five defects' cells, a cutoff of 600 eV or four k-points moved r²SCAN's shifts by at most 0.01 eV, or 2% of their mean size. Between gases, such shifts were within about 5% of those of PySCF with all electrons, though each metal had only two or three gases. No larger cell was tried, and no second code has repeated a film.", "lab_check": "Against hydroxyls' measured O 1s shifts in eight crystalline hydroxides and oxyhydroxides, r²SCAN's were 14% (0.16 eV) off on average, mostly too small, which passes our bar of 25%. LAK's and HSE06's were 12% off. In amorphous InGaZnO₄, ZnGa₂O₄ and ZnAl₂O₄, seven separations of O 1s from a metal's line, less the same in that metal's own oxide, were 92% (0.23 eV) off in r²SCAN, which misses that bar, though the sources themselves scatter by 0.1 to 0.3 eV. The shifts of metal–metal bonds in GaSe and InSe had the right sign and were 33% too small, but are too few for a test. No shift at a vacancy or a hydride was checked.", "series": "XPS shifts: added H atoms in amorphous InGaZnO₄ (cooled at 270 K/ps)", "cell": {"name": "cell 1, site 146", "atoms_with_no_defect": "In24 Ga24 Zn24 O96", "side_Å": 13.06, "film's_density_g/cm³": 5.75}, "charge": "−1", "hydrogen_is": "a hydroxyl", "atoms_within_4_Å_of_the_defect_or_described_below,_by_their_numbers_in_this_cell,_xyz_in_Å": "H 168: 0.00 0.00 0.00; O 157: 0.20 0.85 -0.45; O 155: -0.61 -1.83 0.86; Zn 62: 2.16 1.00 0.09; O 146: 2.24 -1.06 0.03; Zn 63: -1.17 2.20 0.36; Ga 38: -1.24 0.76 -2.08; O 73: -1.38 1.35 2.10; Zn 54: 1.05 -2.66 0.03; O 125: -2.48 1.61 -0.99; Zn 59: -2.71 -0.11 1.60; O 148: 2.12 0.99 2.13; Zn 53: 0.36 1.08 3.03; In 0: -1.89 -2.61 -0.66; In 4: 2.28 -1.17 2.21; O 143: -3.23 -1.10 -0.02; O 151: 0.44 -0.96 3.32; Ga 43: -1.00 -2.01 2.68; O 153: -0.45 2.27 -2.94; O 111: 0.15 -3.60 -1.35", "about_this_form": ["Its H is bonded as at charge +1, and metals nearby trap the two further electrons. Except in Ga-rich films with no In, such forms nearly always lie over their site's form at +1 in HSE06, even with the Fermi level at the conduction edge."], "atoms": [{"line": "O 1s of atom 157", "is": "a hydroxyl's O", "neighbours_(and_how_many_O_each_metal_has)": "Zn at 2.04 Å (4 O), Zn at 2.08 Å (4 O), Ga at 2.17 Å (3 O); H at 0.979 Å", "from_the_defect_Å": 0.98, "in_the_perfect_film": "Ga at 1.85 Å (4 O), Zn at 1.91 Å (4 O), Zn at 1.97 Å (4 O)", "moved_from_there_Å": 0.47, "initial-state_shift_in_r²SCAN_eV": 1.06, "of_which_the_change_from_the_perfect_film_eV": 1.59, "shift_with_the_hole_eV": {"r²SCAN": 1.57, "LAK": 1.68, "HSE06": 1.56}}, {"line": "Ga 2p of atom 38", "is": "a metal with a share of the trapped electrons", "neighbours": "O at 1.86, 1.91 and 2.17 Å; nearest metal Ga at 2.53 Å", "from_the_defect_Å": 2.53, "in_the_perfect_film": "O at 1.83, 1.85, 1.85 and 1.85 Å; nearest metal Zn at 2.60 Å", "moved_from_there_Å": 0.57, "s_electrons_gained_in_r²SCAN": 0.17, "initial-state_shift_in_r²SCAN_eV": 0.09, "of_which_the_change_from_the_perfect_film_eV": 0.34, "shift_with_the_hole_eV": {"r²SCAN": -0.37, "LAK": -0.35, "HSE06": -0.44}}], "other_atoms_within_4_Å": {"columns": "the atom (and its neighbours), its distance from the defect in Å, its initial-state shift in r²SCAN, and the change in that from the perfect film, in eV", "rows": ["O 155 (InGaZn) 2.11 -0.11 0.29", "Zn 62 (4 O) 2.38 0.34 0.47", "O 146 (InGaZn2) 2.48 0.15 0.10", "Zn 63 (4 O) 2.51 -0.07 0.20", "O 73 (InZn3) 2.85 0.48 0.07", "Zn 54 (4 O) 2.86 0.11 0.18", "O 125 (InGaZn) 3.12 -0.26 0.18", "Zn 59 (4 O) 3.16 -0.14 0.15", "O 148 (InZn3) 3.16 0.15 0.07", "Zn 53 (4 O) 3.24 -0.05 0.10", "In 0 (5 O) 3.29 -0.19 0.05", "In 4 (5 O) 3.39 0.26 0.11", "O 143 (InGaZn) 3.41 -0.14 0.11", "O 151 (InGaZn2) 3.48 0.22 0.06", "Ga 43 (4 O) 3.50 -0.02 0.17", "O 153 (InGaZn2, was InGaZn) 3.74 0.09 0.42", "O 111 (In2Zn2) 3.84 -0.05 -0.03"]}, "initial-state_shifts_in_r²SCAN_of_the_cell's_95_O_other_than_a_hydroxyl's": {"mean_change_from_the_perfect_film_of_the_9_within_4_Å_eV": 0.14, "greatest_eV": {"here": 0.84, "at_the_same_sites_in_the_perfect_film": 0.82}, "number_over_+0.8_eV": {"here": 1, "at_the_same_sites_in_the_perfect_film": 1}}, "rough_addition_to_the_shifts_beside_the_defect_if_it_were_alone,_with_no_background_or_free_carriers,_as_a_point_charge_in_the_film's_calculated_static_permittivity_eV": -0.21, "mean_seconds_for_one_hole_on_16_vCPUs,_with_the_last_two_starting_from_r²SCAN's_orbitals": {"the start in PBEsol": 275, "r²SCAN": 534, "LAK": 593, "HSE06": 2116}, "run_times": ["r²SCAN ground state, with core levels and field gradients, in VASP, 2 runs (168 to 169 atoms): 750 to 793 s each on 16 vCPUs (AMD EPYC).", "single points with a core hole in r²SCAN, then LAK, then HSE06, in VASP, 2 runs (169 atoms): 3,282 to 3,759 s each on 16 vCPUs (Intel Xeon).", "LAK ground state, with core levels and field gradients, in VASP (169 atoms): 737 s on 16 vCPUs (Intel Xeon).", "HSE06 ground state, with core levels and field gradients, in VASP (169 atoms): 2,325 s on 16 vCPUs (Intel Xeon)."]}